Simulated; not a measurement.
{"formula": "Rh2SnAs", "space_group": "P2_1/m", "property": "Mössbauer parameters", "of": {"nucleus": "119Sn"}, "method": {"name": "r²SCAN", "program": "dft", "known_error": "In our tests its isomer shifts missed 27 measured ones by 0.12 mm/s on average, and its splittings were typically a quarter off, and too large for tin(II)."}, "notes": ["The parameters are for atoms at rest. Velocities are for the γ ray of 23.87 keV. The splitting has the sign of eQVzz, for the excited level's tabulated quadrupole moment Q of −132 mb (Stone, IAEA, INDC(NDS)-0833, 2021).", "The isomer shift is against CaSnO₃ or SnO₂, from the density at the nucleus by a straight line that is fitted to the measured shifts of 27 sites. How well it ranks similar crystals hasn't been tested.", "Spin–orbit coupling is left out, which can move the gradients at and beside Sn. In our tests it moved some heavy elements' by next to nothing, and Bi's in Bi₂Se₃ by over half."], "structure": {"cell": {"a": 5.66, "b": 3.723, "c": 6.484, "beta": 90.1}, "sites": [["Rh", "2e", 0.002, 0.25, 0.2377], ["Rh", "2e", 0.494, 0.25, 0.3157], ["Sn", "2e", 0.2985, 0.25, 0.9205], ["As", "2e", 0.7933, 0.25, 0.5843]], "relaxed_in": "r²SCAN", "starting_structure": "a calculated one from the Open Quantum Materials Database"}, "values": {"sites": {"Sn": {"isomer_shift_mm_per_s": 1.74, "quadrupole_splitting_mm_per_s": 0.65, "Vzz_1e21_V_per_m2": -7.45, "asymmetry": 0.54, "Vzz_axis": "towards a neighbouring Rh"}}}, "ground_state": {"method": "r²SCAN", "program": "dft", "energy_above_hull_meV_per_atom": 31, "magnetic_order": "none"}, "notes_on_the_results": {"notes": ["By Löwdin's projections, Sn's valence shell holds 1.39 s and 2.61 p electrons, of which the p orbital along the axis of Vzz holds 0.92 electrons, and the two across it 0.84 each on average. These counts move charge from anions to cations, so they compare only between sites with like neighbours, and to about 0.03 electron. In our tests an imbalance of under 0.2 electron followed the gradient poorly. In a few test crystals an s electron was worth about +3.6 mm/s of shift, and a p electron −0.4.", "The remaining notes are on the crystal's structure and ground state.", "The crystal lies 31 meV per atom above another structure of this formula, one from Alexandria in space group P2_1/c."]}, "run_times": {"this_property": ["r²SCAN single point with electric field gradients, 2 runs (8 atoms): 12 s (1,320 k-points) and 35 s (2,880 k-points) on 16 vCPUs (AMD EPYC).", "r²SCAN single point (8 atoms, 660 k-points): 15 s on 16 vCPUs (AMD EPYC).", "Together these used 17 vCPU-minutes."]}}